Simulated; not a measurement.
{"formula": "RbRhNpS3", "space_group": "P2_1/m", "property": "Mössbauer parameters", "of": {"nucleus": "237Np"}, "method": {"name": "r²SCAN+rVV10", "program": "dft", "known_error": "In our tests its isomer shifts missed 6 measured ones by 6 mm/s on average, of a range of 92."}, "notes": ["The parameters are for atoms at rest. They are calculated with harder PAW data than usual. Velocities are for the γ ray of 59.54 keV. The coupling is eQVzz, for the ground level's tabulated quadrupole moment Q of +3886 mb (Stone, IAEA, INDC(NDS)-0833, 2021).", "The isomer shift is against NpAl₂, from the density at the nucleus by a straight line that is fitted to the measured shifts of 6 sites. So few sites, of which only one is in a metal, make the known error itself unsure. The one of Np(VI) was missed by 16 mm/s when it was left out of the fit. We haven't compared this nucleus's calculated couplings with measured ones.", "Spin–orbit coupling is left out, which can move the gradients at and beside Np. In our tests it moved some heavy elements' by next to nothing, and Bi's in Bi₂Se₃ by over half.", "The gradients are those of the magnetic state, whose order, uneven filling of the orbitals or slight distortion can give a site a gradient or an asymmetry that the structure's symmetry forbids.", "The remaining notes are on the crystal's structure and ground state.", "A partly filled 5f shell has several states in r²SCAN, and a calculation can end in one that is up to 0.1 eV per atom above the lowest, with another gap and another ranking of the magnetic orders.", "The ground state's moments on neptunium are the spins alone, without the orbital moments that spin–orbit coupling brings. The real moments on neptunium, and their order, may be quite different, or they may vanish.", "r²SCAN puts the filled 5f levels of neptunium too high and the empty ones too low, which can close a gap.", "r²SCAN+rVV10 can give a metal moments that are too large, or that the real one lacks, and can choose the wrong order."], "values": {"sites": {"Np": {"isomer_shift_mm_per_s": 6, "quadrupole_coupling_mm_per_s": null}}}, "structure": {"cell": {"a": 8.873, "b": 4.013, "c": 9.242, "beta": 107.8}, "sites": [["Rb", "2e", 0.2, 0.25, 0.2413], ["Rh", "2e", 0.0814, 0.25, 0.5901], ["Np", "2e", 0.6783, 0.25, 0.155], ["S", "2e", 0.125, 0.25, 0.8609], ["S", "2e", 0.5395, 0.25, 0.8457], ["S", "2e", 0.8091, 0.25, 0.4586]], "relaxed_in": "r²SCAN+rVV10", "starting_structure": "a calculated one from the Alexandria database"}, "ground_state": {"method": "r²SCAN+rVV10", "program": "dft", "energy_above_hull_meV_per_atom": 93, "magnetic_order": "antiferromagnetic"}, "notes_on_the_results": {"notes": ["At Np the calculation gives a quadrupole coupling eQVzz of +27.02 mm/s, from Vzz = +13.8 at 55° to its shortest bond (to S) and η = 0.35, with Vzz in 10²¹ V/m².", "No quadrupole coupling is given as a value, since the f shell may be partly filled, and this calculation can't be relied on for which of its orbitals are filled.", "No hyperfine field is given, since at Np it usually comes mostly from the 5f electrons' orbital moment, which needs spin–orbit coupling."]}, "run_times": {"this_property": ["r²SCAN+rVV10 single point with electric field gradients, with its SCF unconverged (24 atoms, 288 k-points, spin-polarised, 800 eV cutoff): 23 min on 32 vCPUs (Intel Xeon).", "r²SCAN+rVV10 single point with electric field gradients, with its SCF unconverged (24 atoms, 144 k-points, spin-polarised, 800 eV cutoff): 42 min on 16 vCPUs (AMD EPYC).", "r²SCAN+rVV10 single point with electric field gradients (24 atoms, 288 k-points, spin-polarised, 800 eV cutoff): 16 min on 32 vCPUs (Intel Xeon).", "r²SCAN+rVV10 single point with electric field gradients (24 atoms, 144 k-points, spin-polarised, 800 eV cutoff): 24 min on 16 vCPUs (Intel Xeon).", "Together these used 38 vCPU-hours."]}}